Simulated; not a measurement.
{"formula": "Pb2ZrTiO6", "space_group": "R3m", "property": "core-level binding energy in X-ray photoemission", "of": {"line": "O 1s"}, "method": {"name": "HSE06 without the valence electrons' spin–orbit coupling, with a core electron taken out of one atom in a supercell of 80 atoms, and the valence electrons relaxed (ΔSCF)", "program": "dft", "known_error": "In our tests without moments, this calculation in HSE06 missed 25 measured lines of B to Ti by 0.45 eV on average, mostly on the low side."}, "notes": ["The hole leaves the supercell charged. The DFT code adds 0.33 eV for its periodic images, with the electrons' permittivity of 5.8 to 6.3 that it gives in r²SCAN.", "Counted from the valence band's top, an energy tells as much of that top as of the atom's charge, and a spectrum that is counted from the Fermi level would lie higher.", "The sites of O are numbered as the structure lists them, and a value without a site is the mean over its atoms.", "The energies are the calculation's own, with no measured line to set their scale. In the supercell, the DFT code's search for a lower state of the electrons was off. Satellites, vibrations and surfaces are left out.", "The remaining notes are on the crystal's structure and ground state.", "In a wide-gap oxide of Ti, V, Nb, Ta, Mo or W, the gap in r²SCAN is typically 0 to 15% below the measured edge of absorption, by our tests."], "caution": "The crystal's structure or ground state is in some doubt; see the notes after the results.", "structure": {"cell": {"a": 5.735, "c": 14.245}, "sites": [["Pb", "3a", 0, 0, 0], ["Pb", "3a", 0, 0, 0.4975], ["Zr", "3a", 0, 0, 0.7296], ["Ti", "3a", 0, 0, 0.2297], ["O", "9b", 0.1667, 0.8333, 0.2936], ["O", "9b", 0.1768, 0.8232, 0.7987]], "relaxed_in": "r²SCAN", "starting_structure": "a calculated one from the Materials Project"}, "values": {"binding_energy_from_the_valence_band_top_eV": 526.71, "binding_energy_from_the_valence_band_top_by_site_eV": {"O1": 526.76, "O2": 526.65}, "counted_from": "the valence band's top"}, "ground_state": {"method": "r²SCAN", "program": "dft", "energy_above_hull_meV_per_atom": 31, "magnetic_order": "none"}, "notes_on_the_results": {"notes": ["The same calculation in plain r²SCAN gives a mean of 527.83 eV. Part of that difference is the core's own, and alike in all of the element's crystals.", "The remaining notes are on the crystal's structure and ground state.", "Another structure of this formula, one from the Materials Project in space group P4mm, lies 10 meV per atom below the crystal."]}, "run_times": {"this_property": ["HSE06 single point (10 atoms, 32 k-points): 11 s on 16 vCPUs (AMD EPYC).", "r²SCAN DFPT permittivity and Born charges with their ground state (10 atoms, 4×4×4 k-mesh, further k-points of its own for the field's response): 21 s on 4 vCPUs (AMD EPYC).", "pydefect, image-charge correction: 2 s on 4 vCPUs (AMD EPYC).", "HSE06 ΔSCF core-level binding energy from a ground state and a spin-polarised core-hole run, 2 runs (80 atoms, 4 k-points): 17 min each on 32 vCPUs (AMD EPYC).", "r²SCAN single point (10 atoms, 32 k-points): 6 s on 4 vCPUs (AMD EPYC).", "r²SCAN ΔSCF core-level binding energy from a ground state and a spin-polarised core-hole run, 2 runs (80 atoms, 4 k-points): 61 to 73 s each on 16 vCPUs (AMD EPYC).", "Together these used 19 vCPU-hours."]}}